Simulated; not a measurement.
{"formula": "La2MgTiO6", "space_group": "P2_1/c", "property": "point defect", "of": {"defect": "Yb on La's site"}, "method": {"name": "r²SCAN supercell at one k-point, searched from several starting structures in PBEsol, corrected for its size, and set against HSE06's band edges", "program": "VASP 6.6.1, with our DFT code for the band edges and the permittivity, and pydefect 0.10.1 for the correction", "known_error": "Levels of a 4f shell weren't checked against measurement, but in r²SCAN Eu's lay 1.1 and 2.9 eV nearer the valence band, in two crystals, than an empirical model of spectra puts them; formation energies were 0.5 eV off for Schottky and Frenkel pairs, nearly all in halides, and a like calculation of neutral oxygen vacancies was 0.8 eV off."}, "notes": ["Charges from +3 to −1 were calculated, in a supercell of 80 atoms whose images lie 11.1 Å apart. There, at one mean-value k-point, away from Γ, VASP relaxed 14 defect structures with PBEsol, and then, with r²SCAN, the best at each charge that the defect held. A relaxation stops, often at its first step in the second functional, once it is predicted to gain under 4 meV more in the first or 8 meV in the second, and that gain is counted. One that runs out of steps may have up to 50 meV left. The size correction (after Kumagai and Oba) uses a static permittivity of 30 to 33 by axis.", "Only the nearest neighbours are listed, so longer bonds may be left out.", "The remaining notes are on the crystal's structure and ground state.", "In a wide-gap oxide of Ti, V, Nb, Ta, Mo or W, the gap in r²SCAN is typically 0 to 15% below the measured edge of absorption, by our tests."], "caution": "Some of these results are doubtful; see the notes after them.", "structure": {"cell": {"a": 5.559, "b": 5.587, "c": 9.624, "beta": 125.19}, "sites": [["La", "4e", 0.2562, 0.032, 0.7495], ["Mg", "2a", 0, 0, 0], ["Ti", "2d", 0.5, 0, 0.5], ["O", "4e", 0.1795, 0.0172, 0.257], ["O", "4e", 0.2635, 0.7087, 0.0404], ["O", "4e", 0.3341, 0.2212, 0.0421]], "relaxed_in": "r²SCAN", "starting_structure": "a measured one from the Crystallography Open Database"}, "values": {"stable_charges": null, "transition_levels": null, "formation_energy_with_fermi_level_at_valence_band_top_eV": null, "formation_energy_with_fermi_level_in_mid_gap_eV": null}, "ground_state": {"method": "r²SCAN", "program": "our DFT code", "energy_above_hull_meV_per_atom": 0, "magnetic_order": "none"}, "notes_on_the_results": {"notes": ["The band edges are HSE06's, by our DFT code, 4.9 eV apart. Aligned by the mean electrostatic potential, HSE06's valence-band top lies 0.71 eV below r²SCAN's, and its conduction-band bottom 0.55 eV above r²SCAN's, whose gap is 3.68 eV with the supercell's settings. Unless it is said below, a deep level stays put while those edges move, so its depth changes by that edge's shift.", "The defect's levels aren't settled, since at a charge of +3, +2, +1 and 0 a run didn't finish or didn't settle.", "The study goes on without counting those runs of the defect, so none of the numbers below is settled. That leaves no calculated state at a charge of +3, +2 and 0, though one there may be stable. It may lie far lower, so any formation energy below may be far too high, and any charge beyond those that were calculated is a guess. As the Fermi level rises through the gap, the defect's charge goes from +1 to −1. (+1/−1) isn't settled: at a charge of 0, a state that holds its hole may be missing. The charge of +1 may not be stable at all, since the state at a charge of 0 may lie lower. At a charge of +1 the hole has a wide orbital made of the band's own states, so that hole's energy is counted from the valence-band top, and moves with it from r²SCAN to HSE06.", "At a charge of −1, it has 8 O at 2.36 to 2.82 Å, where La had 8 O at 2.40 to 2.80 Å. At a charge of +1, it has 8 O at 2.28 to 2.76 Å, where La had 8 O at 2.40 to 2.80 Å.", "Formation energy, not settled: 1.27 eV with the Fermi level in mid-gap (2.01 eV at the valence-band top and −1.20 eV at the conduction-band bottom), under the conditions of growth that favour the defect most, with chemical potentials, counted from the elements at 0 K, of −7.02 eV for Yb and −8.01 eV for La, in equilibrium with solid MgO from the Materials Project and solid Yb₂TiO₅ (structure by analogy). Where the energy is below zero, the defect would form until it had moved the Fermi level.", "At a charge of +3, +2, +1, 0 and −1 at least one starting structure didn't settle, or rearranged the whole cell, and is left out. Where Yb has a partly filled d or f shell, its levels are less sure, since r²SCAN misplaces such a shell. Spin–orbit coupling is left out, though it is strong in the f shell of Yb. Not every starting structure settled in the search for a distortion that traps a hole at a charge of −1, so a lower state at a charge of 0 may have been missed.", "These further numbers aren't settled. By r²SCAN's own states, at +1 and −1, (+1/−1) lies 0.87 eV above the valence-band top. A carrier in a wide orbital is counted from its band edge there, and moves with it from r²SCAN to HSE06. The energy of so spread a hole depends on the cell. At its one k-point, the perfect crystal's highest filled level lies 0.13 eV below the valence-band top. With a calculated band mass of 1.4 free-electron masses, a hydrogen-like model would bind the hole at a charge of 0 by roughly 0.018 eV."]}, "run_times": {"this_property": ["Our DFT code, r²SCAN single point (20 atoms, 36 k-points): 18 s on 4 vCPUs (AMD EPYC).", "Our DFT code, HSE06 single point with band energies (20 atoms, 24 k-points, bands at 3 k-points): 62 s on 16 vCPUs (AMD EPYC).", "Our DFT code, r²SCAN single point with band energies (20 atoms, 72 k-points, bands at 4 k-points): 31 s on 4 vCPUs (AMD EPYC).", "Our DFT code, r²SCAN DFPT Γ-point phonons, permittivity and Born charges with their ground state (20 atoms, 36 k-points, further k-points of its own for the field's response): 52 s on 16 vCPUs (AMD EPYC).", "pydefect, finite-size charge corrections, 9 runs: 2 to 4 s each on 4 vCPUs (AMD EPYC), summing to 25 s.", "Its runs, timed or not, include those on the perfect crystal, and any on an element, but not those behind its hull of competing phases."]}}